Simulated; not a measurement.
{"formula": "CaRh2Si2", "space_group": "I4/mmm", "property": "Seebeck coefficient against doping and temperature", "of": {"carriers": "electrons"}, "method": {"name": "Boltzmann equation at a constant relaxation time, on r²SCAN's bands with spin–orbit coupling", "program": "The DFT code and BoltzTraP2 26.3.1", "known_error": "In our tests on six undoped semimetals at 300 K, it had the wrong sign in four, and missed the measured coefficients by 9 to 177 μV/K. In later tests with the DFT code on ScAs and WSi₂, whose bands overlap by over 1 eV, it had the right signs, and missed their small coefficients by up to 7 μV/K. Our only test on a doped crystal whose bands overlap by over 0.1 eV in r²SCAN was Cu₃SbSe₄, which is really a semiconductor, and there it missed measured coefficients by up to 340 μV/K."}, "notes": ["Each mass is that of one parabolic band with as many electrons and the same conductivity or Seebeck coefficient. Those are of the electrons alone, and count the undoped crystal's own among them.", "The values without an axis are for grains of all orientations side by side.", "While one sign of carrier conducts, the coefficient depends on how the relaxation time changes with energy, and not on its length. The second set of values has scattering in proportion to the density of states, which in doped crystals missed measurements by more, nearly always falling short, and sometimes had the wrong sign. Among undoped semimetals it had the measured sign in CoSi, NbP, NbAs, TaAs and ScAs, but on r²SCAN's bands not in Fe₂VAl.", "Doping only moves the Fermi level in the static crystal's bands, which is crude at 10²¹ per cm³. Phonon drag and polarons are left out, and whether the crystal can be so doped or so heated isn't calculated."], "caution": "Some of these results are doubtful; see the notes after them.", "structure": {"cell": {"a": 4.072, "c": 10.013}, "sites": [["Ca", "2a", 0, 0, 0], ["Rh", "4d", 0, 0.5, 0.25], ["Si", "4e", 0, 0, 0.3726]], "relaxed_in": "r²SCAN", "starting_structure": "a calculated one from the Materials Project"}, "values": {"net_doping_per_cm3": [1e+18, 1e+19, 1e+20, 1e+21], "seebeck_coefficient_microvolt_per_K": {"300 K": [0, 0, 0, 0], "600 K": [0, 0, 0, 0], "900 K": [0, 0, 0, 1]}, "seebeck_coefficient_with_scattering_by_density_of_states_microvolt_per_K": {"300 K": [5, 5, 6, 6], "600 K": [8, 8, 8, 11], "900 K": [9, 9, 10, 14]}, "seebeck_coefficient_by_axis_microvolt_per_K": {"a": {"300 K": [-2, -2, -2, -2], "600 K": [-3, -3, -3, -3], "900 K": [-3, -3, -3, -3]}, "c": {"300 K": [2, 2, 2, 2], "600 K": [3, 3, 3, 4], "900 K": [4, 4, 4, 5]}}, "conductivity_over_relaxation_time_1e18_per_ohm_m_s": {"300 K": [430, 430, 430, 430], "600 K": [430, 430, 430, 430], "900 K": [430, 430, 430, 430]}, "conductivity_over_relaxation_time_by_axis_1e18_per_ohm_m_s": {"a": {"300 K": [350, 350, 350, 360], "600 K": [350, 350, 350, 360], "900 K": [350, 350, 350, 360]}, "c": {"300 K": [590, 590, 590, 580], "600 K": [590, 590, 590, 580], "900 K": [590, 590, 590, 580]}}, "undoped_seebeck_coefficient_microvolt_per_K": {"300 K": 0, "600 K": 0, "900 K": 0}, "undoped_seebeck_coefficient_with_scattering_by_density_of_states_microvolt_per_K": {"300 K": 5, "600 K": 8, "900 K": 9}, "undoped_seebeck_coefficient_by_axis_microvolt_per_K": {"a": {"300 K": -2, "600 K": -3, "900 K": -3}, "c": {"300 K": 2, "600 K": 3, "900 K": 4}}, "undoped_conductivity_over_relaxation_time_1e18_per_ohm_m_s": {"300 K": 430, "600 K": 430, "900 K": 430}, "undoped_conductivity_over_relaxation_time_by_axis_1e18_per_ohm_m_s": {"a": {"300 K": 350, "600 K": 350, "900 K": 350}, "c": {"300 K": 590, "600 K": 590, "900 K": 590}}, "undoped_carriers_of_each_sign_per_cm3": {"300 K": 5.8e+21, "600 K": 5.8e+21, "900 K": 5.9e+21}, "fermi_level_above_the_conduction_band_bottom_eV": {"300 K": [1.15, 1.15, 1.15, 1.21], "600 K": [1.15, 1.15, 1.15, 1.2], "900 K": [1.14, 1.14, 1.15, 1.2]}, "conductivity_mass_in_electron_masses": {"300 K": [0.9, 0.9, 0.91, 0.94], "600 K": [0.9, 0.9, 0.91, 0.94], "900 K": [0.9, 0.91, 0.91, 0.94]}, "seebeck_mass_in_electron_masses": {"300 K": [0.69, 0.69, 0.71, 0.85], "600 K": [0.72, 0.73, 0.73, 0.82], "900 K": [0.74, 0.75, 0.75, 0.8]}, "highest_power_factor_over_relaxation_time_1e10_W_per_m_K2_s": {"300 K": 0.0066, "600 K": 0.0029}, "doping_at_that_power_factor_per_cm3": {"300 K": 9e+20, "600 K": 1e+17}, "seebeck_coefficient_at_that_power_factor_microvolt_per_K": {"300 K": 0, "600 K": 0}, "overlap_of_these_bands_eV": 2.01}, "ground_state": {"method": "r²SCAN", "program": "dft", "energy_above_hull_meV_per_atom": 0, "magnetic_order": "none"}, "notes_on_the_results": {"notes": ["The undoped crystal's own electrons and holes change the coefficient by 10 μV/K or more up to 10²¹ per cm³ at 300 K, up to 10²¹ at 600 K and up to 10²¹ at 900 K, and the second set's often at heavier doping and lower temperature too. Those values, of which some even have their sign reversed, hang on the overlap, and on giving electrons and holes the same relaxation time. HSE06 gives these bands no gap.", "The bands have an overlap of 2.01 eV, against an overlap of 2.00 eV without spin–orbit coupling. A narrow gap or an overlap can change much with the method, and these results with it.", "Within 0.3 eV of their bottom, the conduction bands have minima at the zone-boundary point k = (0.5, 0.5, 0.5) (2 valleys). Here k is in the reciprocal axes of the conventional cell. Valleys with a barrier of under 15 meV between them count as one.", "BoltzTraP2 interpolated the bands from 813 k-points that symmetry leaves distinct, and misses further points in and around the overlap by about 6 meV.", "If the real crystal has a gap, even HSE06 may leave it too narrow or closed, since the structure was relaxed without one, which can move the bonds that set it.", "The undoped values hang on the overlap, and the coefficient above all on the assumption that electrons and holes have the same relaxation time.", "The highest power factor is sought among the dopings of 10¹⁷ to 10²¹ per cm³ that give the coefficient the carriers' own sign, and leave the Fermi level within 0.5 eV of the overlap. At 600 K it is still rising at one of those limits. At 900 K there is no such doping. At 300 and 600 K its coefficient is under 100 μV/K in size, so the carriers' own conduction of heat would leave a poor thermoelectric."]}, "run_times": {"this_property": ["r²SCAN+SOC single point with band energies, 4 runs (5 atoms, 600 k-points): from 7 s (bands at 60 k-points) to 22 s (bands at 252 k-points) on 16 vCPUs (AMD EPYC), summing to 64 s.", "BoltzTraP2, band interpolation and Boltzmann transport (5 atoms, 9 bands, 813 irreducible k-points): 49 s on 4 vCPUs (AMD EPYC).", "BoltzTraP2, band interpolation and search for valleys (5 atoms, 9 bands, 813 irreducible k-points): 39 s on 4 vCPUs (AMD EPYC).", "Together these used 23 vCPU-minutes."]}}